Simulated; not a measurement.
{"material": "amorphous SiO₂/largely crystalline HfO₂ with an oxide layer of 75% Nd and 25% Sm", "family": "dipole layers between amorphous silica and largely crystalline hafnia", "design": {"dopant": "Sm", "codopant": "Nd", "share": 75}, "added_cations_1e14_per_cm2": {"Nd": 5.44, "Sm": 1.81}, "method": "Learned potentials made this structure. NEP89 quenched the two films, and PET-MAD relaxed them, and then, with every mass set to 25 u, melted the middle of the stack at 5000 K, held it at 3200 K for 4.5 ps, cooled it to 1400 K in 9 ps and then to 100 K, and relaxed it. r²SCAN in our DFT code at 500 eV (PAW, Γ point, dipole correction) then relaxed it for up to 12 steps, towards 0.12 eV/Å. Atoms tagged 0 stayed where the potentials put them, and those tagged 2 moved as one body. The undoped stacks' and crystalline oxides' values were calculated beforehand in our DFT code, with the same PAW files. A threshold shift is the vacuum step of a blank, which is the same stack with a layer of HfO₂, less this stack's. The learned potential is poor for open 4f shells, so it melted La in place of Nd, and only the DFT relaxation tells the two apart. There Nd is trivalent, with its 4f electrons held in the core, so their levels are left out of the gap. The learned potential is poor for open 4f shells, so it melted Y in place of Sm, and only the DFT relaxation tells the two apart. There Sm is trivalent, with its 4f electrons held in the core, so their levels are left out of the gap.", "check_against_measurements": "This method missed its check: for six elements, differences between mean shifts were 0.32 V off, where 0.25 was allowed and predicting no change gives 0.44. That supports a large change's direction, and not its size. The other quantities are unchecked. No measured shift was compared for Nd. No measured shift was compared for Sm.", "limits": "There is no silicon channel, gate metal or fixed charge, and the layer was put at the interface by hand. The potentials have no explicit long-range electrostatics. PET-MAD's energies favour large dipoles more than r²SCAN's do, so it probably exaggerates differences between layers. The slab's free faces can set its gap. The melt's height is fixed by an assumed volume for each oxide, which the added thickness mostly repeats.", "note": "This is one small glass. Its step scatters from glass to glass by 0.6 to 1.2 V, depending on the layer, so only the mean of many is a prediction. A state's shares are as our DFT code divides it among the atoms, and another division would give other shares.", "caution": "Some of these results are doubtful; see the notes after them.", "zero_of_the_shifts": "The blank only adds HfO₂ to HfO₂, which should shift nothing, yet its vacuum step lies 0.26 ± 0.05 V from that of the stack with no layer, for an unknown cause. So the zero of these shifts is unsure by about that much, and those from the blank were mostly more negative than the measured ones.", "threshold_shift_of_all_cells_V": {"mean": -0.48, "standard_error": 0.07, "cells": 128, "mean_from_the_stack_with_no_layer": -0.215}, "r2SCAN": {"vacuum_step_hafnia_less_silica_eV": -1.064, "slab_gap_eV": 4.017, "highest_filled_state_shares": {"O": 0.96, "Si": 0.02, "Hf": 0.01, "Nd": 0.01, "Sm": 0.0}, "lowest_empty_state_shares": {"O": 0.4, "Si": 0.0, "Hf": 0.6, "Nd": 0.0, "Sm": 0.01}, "threshold_shift_V": -0.576, "largest_force_left_eV_per_angstrom": 0.098, "dopants": {"Nd": {"effective_coordination_number": 5.27, "oxygen_bond_angstrom": 2.397, "share_of_its_oxygens_on_Si": 0.44, "share_of_its_oxygens_on_Hf": 0.56}, "Sm": {"effective_coordination_number": 6.16, "oxygen_bond_angstrom": 2.356, "share_of_its_oxygens_on_Si": 0.08, "share_of_its_oxygens_on_Hf": 0.92}}, "Si_O_Si_bridges": 43, "oxygens_on_one_Si": 10, "O_O_bonds": 0}, "HSE06_on_that_structure": {"vacuum_step_hafnia_less_silica_eV": -1.22, "slab_gap_eV": 5.035}, "structure_from_the_learned_potentials": {"cell_angstrom": [10.5, 10.5, 29.0], "elements": "O O Si O Si O Si O O O O Si O Si O O Si O O O O O O Si O O O O Si O O O Si Si Si O O Si O O Si O Si O O Si Si O O Si O Si Si O Si Si O O O O O O O O O O O Si O O Si Si O O Hf Hf O O O Hf Hf O O O O Hf Hf O Hf O Hf Hf O O O O O O O Hf Hf O O O O O O O O O Hf Hf O O O Hf Hf O O Hf O Hf O O O O Hf O Hf Hf O Hf Hf O O O O O Hf O Hf O O O Nd O O Nd Nd Nd O O O O O Sm O O Sm Nd O Nd O O", "tags": "00001100111011010101000000110000100001011011001110101111010001100100101011122122111212212221211121221111211112211212122221222111222112221212122111111111111111111111", "positions_angstrom": [[2.664, 7.051, 7.29], [5.564, 3.476, 7.762], [6.219, 0.589, 6.792], [2.446, 10.055, 8.702], [3.304, 2.558, 12.836], [6.516, 9.473, 9.539], [6.163, 3.412, 6.261], [1.375, 8.033, 5.257], [8.122, 5.077, 11.646], [6.69, 6.857, 9.829], [2.728, 1.558, 11.631], [8.824, 4.387, 7.079], [3.015, 1.908, 14.315], [7.962, 0.334, 12.139], [7.292, 1.156, 7.904], [0.254, 5.11, 11.43], [5.41, 6.345, 5.768], [4.226, 7.47, 9.407], [6.736, 7.254, 5.458], [0.708, 0.344, 10.223], [0.376, 8.959, 7.509], [8.032, 5.595, 7.759], [9.531, 3.603, 8.319], [0.558, 3.048, 8.341], [3.46, 4.846, 8.34], [6.916, 9.828, 6.057], [4.913, 2.782, 12.807], [7.664, 0.981, 10.617], [0.179, 8.973, 5.91], [4.008, 6.889, 5.074], [3.392, 2.081, 8.362], [5.607, 4.732, 5.444], [0.698, 3.972, 12.494], [7.649, 8.38, 6.249], [3.836, 6.4, 8.217], [9.908, 4.815, 5.938], [5.872, 1.86, 5.794], [9.843, 8.754, 13.079], [5.21, 6.528, 7.366], [9.613, 7.279, 12.393], [1.278, 1.679, 10.921], [7.77, 8.082, 7.859], [5.637, 8.094, 10.025], [9.265, 6.692, 9.827], [9.162, 8.438, 5.611], [3.307, 0.58, 7.739], [7.978, 6.804, 8.84], [9.263, 9.906, 12.033], [0.316, 2.37, 12.075], [0.934, 4.253, 5.833], [2.332, 3.906, 12.697], [4.21, 3.451, 8.625], [7.724, 0.108, 9.176], [4.385, 9.96, 13.629], [0.547, 10.139, 8.722], [5.478, 8.908, 13.043], [0.987, 2.714, 5.211], [4.79, 3.476, 10.129], [1.383, 4.032, 7.362], [1.86, 5.415, 5.2], [4.829, 0.07, 7.488], [1.206, 2.859, 9.777], [9.292, 10.225, 8.892], [2.594, 0.757, 6.284], [7.766, 3.491, 6.28], [8.01, 1.617, 13.133], [0.278, 0.039, 5.404], [2.464, 6.873, 5.67], [5.208, 8.314, 11.558], [0.528, 1.597, 7.593], [9.38, 6.038, 11.356], [1.073, 1.298, 6.063], [0.703, 5.36, 18.864], [7.67, 6.68, 19.583], [9.224, 5.296, 19.742], [2.387, 8.725, 23.506], [0.917, 8.728, 22.112], [10.461, 10.268, 16.104], [8.888, 8.736, 21.905], [2.389, 1.723, 23.505], [8.881, 8.666, 19.664], [4.919, 0.03, 20.302], [7.588, 10.337, 19.86], [1.242, 10.476, 23.926], [10.077, 10.398, 20.217], [2.388, 5.221, 23.503], [10.305, 3.474, 22.39], [2.362, 3.074, 18.949], [7.642, 5.226, 23.49], [3.686, 6.974, 23.876], [5.051, 6.975, 22.4], [3.714, 1.685, 19.758], [3.685, 10.474, 23.881], [2.188, 1.083, 16.765], [0.781, 3.558, 16.27], [4.791, 6.81, 20.283], [8.888, 1.725, 21.908], [10.028, 7.063, 20.37], [0.92, 5.224, 22.107], [5.049, 10.475, 22.402], [1.61, 7.052, 17.638], [10.428, 8.568, 18.215], [5.084, 8.763, 18.323], [6.105, 10.214, 16.252], [3.634, 8.729, 21.92], [9.1, 4.475, 17.769], [0.305, 6.973, 16.078], [4.712, 3.675, 20.226], [7.912, 8.917, 17.747], [6.164, 8.726, 22.106], [5.052, 3.474, 22.4], [0.486, 3.407, 18.194], [7.536, 1.686, 18.13], [6.166, 1.723, 22.113], [6.02, 5.163, 17.726], [10.307, 6.976, 22.388], [3.748, 8.772, 19.773], [8.939, 6.978, 23.858], [6.496, 10.473, 23.924], [7.641, 8.727, 23.492], [8.892, 5.227, 21.905], [6.14, 5.332, 19.671], [1.241, 3.475, 23.926], [8.937, 10.478, 23.868], [3.638, 1.722, 21.919], [2.986, 5.612, 17.509], [1.07, 10.402, 17.927], [2.328, 8.834, 17.044], [7.643, 1.724, 23.496], [10.303, 10.478, 22.393], [3.686, 3.471, 23.876], [6.212, 10.492, 18.25], [8.811, 1.494, 19.776], [6.166, 5.226, 22.106], [6.496, 3.479, 23.921], [1.244, 6.973, 23.921], [10.062, 3.368, 20.229], [8.936, 3.477, 23.861], [9.349, 8.463, 16.314], [3.638, 5.221, 21.919], [7.19, 3.473, 17.307], [0.92, 1.726, 22.111], [6.498, 6.977, 23.919], [10.234, 1.536, 18.264], [9.973, 1.869, 14.843], [8.351, 3.169, 15.654], [5.731, 7.799, 14.16], [6.06, 7.564, 16.408], [6.642, 3.399, 11.288], [2.407, 9.952, 14.879], [2.5, 10.491, 19.449], [8.149, 6.774, 16.024], [6.724, 9.98, 12.742], [10.356, 4.118, 13.842], [7.525, 3.897, 19.677], [2.83, 5.246, 19.814], [5.648, 2.999, 16.047], [4.778, 1.532, 18.15], [9.599, 5.175, 15.626], [5.936, 1.222, 14.581], [8.92, 8.896, 14.398], [3.379, 3.109, 16.517], [2.311, 7.424, 19.533], [0.867, 9.137, 13.419]]}, "structure_after_r2SCAN": {"cell_angstrom": [10.5, 10.5, 29.0], "elements": "O O Si O Si O Si O O O O Si O Si O O Si O O O O O O Si O O O O Si O O O Si Si Si O O Si O O Si O Si O O Si Si O O Si O Si Si O Si Si O O O O O O O O O O O Si O O Si Si O O Hf Hf O O O Hf Hf O O O O Hf Hf O Hf O Hf Hf O O O O O O O Hf Hf O O O O O O O O O Hf Hf O O O Hf Hf O O Hf O Hf O O O O Hf O Hf Hf O Hf Hf O O O O O Hf O Hf O O O Nd O O Nd Nd Nd O O O O O Sm O O Sm Nd O Nd O O", "tags": "00001100111011010101000000110000100001011011001110101111010001100100101011122122111212212221211121221111211112211212122221222111222112221212122111111111111111111111", "positions_angstrom": [[2.664, 7.051, 7.29], [5.564, 3.476, 7.762], [6.219, 0.589, 6.792], [2.446, 10.055, 8.702], [3.216, 2.6, 12.787], [6.502, 9.479, 9.524], [6.163, 3.412, 6.261], [1.375, 8.033, 5.257], [8.057, 5.132, 11.661], [6.663, 6.874, 9.82], [2.695, 1.57, 11.602], [8.824, 4.387, 7.079], [2.952, 1.959, 14.273], [7.782, 0.346, 12.122], [7.292, 1.156, 7.904], [0.178, 5.018, 11.294], [5.41, 6.345, 5.768], [4.21, 7.478, 9.394], [6.736, 7.254, 5.458], [0.709, 0.263, 10.246], [0.376, 8.959, 7.509], [8.032, 5.595, 7.759], [9.531, 3.603, 8.319], [0.558, 3.048, 8.341], [3.46, 4.846, 8.34], [6.916, 9.828, 6.057], [4.818, 2.873, 12.754], [7.542, 1.025, 10.596], [0.179, 8.973, 5.91], [4.008, 6.889, 5.074], [3.392, 2.081, 8.362], [5.607, 4.732, 5.444], [0.553, 3.899, 12.41], [7.649, 8.38, 6.249], [3.836, 6.4, 8.217], [9.908, 4.815, 5.938], [5.872, 1.86, 5.794], [9.682, 8.752, 12.993], [5.21, 6.528, 7.366], [9.724, 7.255, 12.31], [1.241, 1.628, 10.903], [7.77, 8.082, 7.859], [5.613, 8.114, 10.022], [9.243, 6.693, 9.797], [9.162, 8.438, 5.611], [3.307, 0.58, 7.739], [7.948, 6.803, 8.836], [9.03, 9.855, 11.932], [0.233, 2.286, 12.019], [0.934, 4.253, 5.833], [2.185, 3.897, 12.675], [4.21, 3.451, 8.625], [7.704, 0.118, 9.179], [4.131, 10.203, 13.364], [0.537, 10.117, 8.732], [5.214, 9.063, 13.006], [0.987, 2.714, 5.211], [4.804, 3.485, 10.113], [1.383, 4.032, 7.362], [1.86, 5.415, 5.2], [4.829, 0.07, 7.488], [1.196, 2.811, 9.766], [9.274, 10.244, 8.897], [2.594, 0.757, 6.284], [7.766, 3.491, 6.28], [7.85, 1.675, 13.06], [0.278, 0.039, 5.404], [2.464, 6.873, 5.67], [5.158, 8.356, 11.538], [0.528, 1.597, 7.593], [9.361, 6.016, 11.303], [1.073, 1.298, 6.063], [0.076, 5.511, 18.645], [7.021, 6.804, 19.428], [8.6, 5.436, 19.533], [1.716, 8.854, 23.307], [0.246, 8.858, 21.913], [9.427, 10.408, 16.054], [8.216, 8.866, 21.706], [1.718, 1.853, 23.306], [8.21, 8.784, 19.467], [4.243, 0.17, 20.093], [6.934, 10.455, 19.647], [0.57, 10.606, 23.727], [9.405, 10.522, 20.02], [1.717, 5.351, 23.304], [9.634, 3.604, 22.191], [1.751, 3.171, 18.651], [6.971, 5.356, 23.291], [3.015, 7.103, 23.676], [4.38, 7.105, 22.201], [3.044, 1.802, 19.544], [3.014, 10.604, 23.682], [1.282, 1.165, 16.237], [0.247, 3.701, 16.109], [4.144, 6.957, 20.078], [8.217, 1.855, 21.709], [9.387, 7.198, 20.172], [0.249, 5.353, 21.908], [4.378, 10.605, 22.203], [0.99, 7.158, 17.374], [9.753, 8.668, 18.004], [4.349, 8.911, 18.093], [5.473, 10.371, 16.065], [2.962, 8.859, 21.721], [8.492, 4.611, 17.549], [-0.377, 7.011, 15.932], [4.087, 3.763, 20.029], [7.155, 8.935, 17.593], [5.492, 8.856, 21.907], [4.381, 3.604, 22.2], [-0.151, 3.559, 17.998], [6.818, 1.838, 17.99], [5.494, 1.853, 21.914], [5.385, 5.326, 17.58], [9.636, 7.105, 22.189], [3.058, 8.939, 19.569], [8.267, 7.108, 23.659], [5.824, 10.603, 23.725], [6.969, 8.856, 23.292], [8.22, 5.357, 21.706], [5.51, 5.455, 19.521], [0.57, 3.605, 23.727], [8.266, 10.608, 23.669], [2.966, 1.852, 21.72], [2.4, 5.772, 17.219], [0.335, 10.48, 17.6], [1.617, 8.981, 16.728], [6.972, 1.854, 23.297], [9.632, 10.608, 22.194], [3.014, 3.6, 23.676], [5.554, 10.599, 18.032], [8.16, 1.62, 19.572], [5.494, 5.356, 21.906], [5.825, 3.608, 23.722], [0.573, 7.102, 23.722], [9.43, 3.518, 20.038], [8.265, 3.606, 23.662], [8.654, 8.478, 16.148], [2.966, 5.351, 21.72], [6.607, 3.631, 17.142], [0.248, 1.856, 21.912], [5.826, 7.107, 23.72], [9.596, 1.697, 18.073], [9.661, 1.91, 14.886], [7.762, 3.12, 15.497], [5.192, 7.976, 14.182], [5.422, 7.562, 16.399], [6.604, 3.391, 11.344], [2.288, 10.096, 14.72], [1.823, 10.641, 19.126], [7.452, 6.816, 15.873], [6.541, 10.069, 12.813], [10.103, 4.073, 13.667], [6.904, 4.032, 19.469], [2.213, 5.385, 19.584], [5.084, 3.178, 15.912], [4.016, 1.61, 17.875], [8.959, 5.237, 15.251], [5.734, 1.467, 14.504], [8.607, 8.673, 14.175], [2.818, 3.157, 16.358], [1.65, 7.604, 19.258], [0.606, 9.353, 13.451]]}, "notes_on_the_results": {"known_limit": "Where our DFT code holds a lanthanide's 4f shell in the core, it uses pslibrary's PAW files with an added f projector. That projector was set by agreement with VASP, so a repeat in VASP isn't wholly independent. "}, "run_times": ["melt and quench of 2 cells with the learned potential PET-MAD, 64 runs (164 atoms): 2,916 to 4,838 s each on 4 vCPUs (AMD EPYC, Intel Xeon).", "r²SCAN relaxation in our DFT code, 128 runs (164 atoms): 154 to 1,115 s each on 16 vCPUs (AMD EPYC, Intel Xeon).", "HSE06 single point in our DFT code, 4 runs (164 atoms): 474 to 1,267 s each on 16 vCPUs (AMD EPYC, Intel Xeon)."]}